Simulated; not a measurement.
{"formula": "Cu2IBr", "space_group": "I-42d", "property": "band gap", "method": {"name": "HSE06, without phonons or spin–orbit coupling, but for the values that name the coupling", "program": "dft", "known_error": "In our tests on 80 compounds of Cu or Ag, HSE06 missed the measured gap by 0.35 eV on average, and was usually too narrow."}, "notes": ["The change that spin–orbit coupling makes to the gap is from HSE06 made self-consistent with it.", "The remaining notes are on the crystal's structure and ground state.", "r²SCAN binds monovalent Cu in halides too weakly against divalent Cu and the metal, by 0.3 to 0.5 eV for each Cu atom in our tests against measurement. So it makes the real CuCl, CuBr and CuI unstable, and halides with less Cu too stable."], "structure": {"cell": {"a": 5.783, "c": 11.678}, "sites": [["Cu", "8d", 0.2667, 0.25, 0.125], ["I", "4a", 0, 0, 0], ["Br", "4b", 0, 0, 0.5]], "relaxed_in": "r²SCAN+rVV10", "starting_structure": "a calculated one from the Alexandria database"}, "values": {"band_gap_eV": 2.47, "gap_type": "direct", "valence_top_at": "Γ", "conduction_bottom_at": "Γ", "least_direct_gap_eV": 2.47, "band_gap_with_spin_orbit_eV": 2.32, "least_direct_gap_with_spin_orbit_eV": 2.32}, "ground_state": {"method": "r²SCAN+rVV10", "program": "dft", "energy_above_hull_meV_per_atom": 44, "band_gap_eV": 1.29, "band_gap_with_spin_orbit_eV": 1.21, "magnetic_order": "none"}, "run_times": {"this_property": ["HSE06 single point, 2 runs (8 atoms): 11 s (16 k-points) and 25 s (75 k-points) on 16 vCPUs (Intel Xeon).", "HSE06+SOC single point (8 atoms, 16 k-points): 34 s on 16 vCPUs (Intel Xeon).", "Together these used 19 vCPU-minutes."]}}